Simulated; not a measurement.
{"formula": "YRhAl3", "space_group": "Pnma", "property": "orbital make-up of the electronic states", "method": {"name": "r²SCAN, with Löwdin's projections of the states", "program": "our DFT code", "known_error": "In our tests on 61 crystals, our DFT code and VASP agreed within 0.05 eV on a centre and 1 point on a share nine times in ten, but another choice of orbitals often changes a share by 10 to 60% of itself, and typically moves a centre by 0.1 eV, or by 0.3 for an early metal's d and 0.7 for a metal's p."}, "notes": ["Our DFT code projects the states on free atoms' orbitals, made orthogonal by Löwdin's method, and our own script averages over energy, so counts and shares are approximate.", "A shell's centre is the mean energy of the middle 80% of its filled states, over all its element's atoms, and its marks are the means around their 10% and 90% points. Its count includes its share of the bonds, so a formally empty shell has one too.", "Energies are from the Fermi level, and states are counted down to −12 eV, or −17 for Y 4d and Al 3p. A shell may have gaps between its marks, so its centre is a mean and needn't be a level. Weight in a distant band can pull a mark far out, and the centre too.", "Densities of states are of both spins, and are converged to about 5%, except beside narrow peaks and in dips. Those at the Fermi level are averaged over about 0.1 eV, so beside a steep edge they take in its tail.", "The rest of the states lies in shells that aren't named, such as most elements' outer s, or in no orbital, as between the atoms. Most metals' empty p shells aren't projected on, so their neighbours' counts and shares take in part of that weight.", "The d shell of Y is wide enough to take in part of the neighbours' states, so its weight in the filled states and at the Fermi level can be too high."], "values": {"filled_shells": {"Y 4d": {"electrons_per_atom": 2.1, "centre_eV": -2.11, "lower_mark_eV": -5.7, "upper_mark_eV": -0.4}, "Rh 4d": {"electrons_per_atom": 8.5, "centre_eV": -3.25, "lower_mark_eV": -4.9, "upper_mark_eV": -1.4}, "Al 3p": {"electrons_per_atom": 2.1, "centre_eV": -3.21, "lower_mark_eV": -6.9, "upper_mark_eV": -0.7}}, "states_at_the_fermi_level_per_eV_per_atom": 0.43, "mean_states_per_eV_per_atom_in_ranges_from_the_fermi_level": {"−1.5 to 0 eV": 0.55, "−0.3 to 0 eV": 0.35, "0 to 0.3 eV": 0.56, "0 to 1.5 eV": 0.38}, "shares_at_the_fermi_level_percent": {"Al 3p": 39, "Y 4d": 35, "Rh 4d": 17, "the rest": 10}, "states_at_the_fermi_level_per_eV_per_atom_of_its_element": {"Y 4d": 0.74, "Rh 4d": 0.36, "Al 3p": 0.27}}, "structure": {"cell": {"a": 8.305, "b": 4.147, "c": 10.8}, "sites": [["Y", "4c", 0.1919, 0.25, 0.0156], ["Rh", "4c", 0.1152, 0.25, 0.356], ["Al", "4c", 0.052, 0.25, 0.5845], ["Al", "4c", 0.3487, 0.25, 0.7224], ["Al", "4c", 0.3924, 0.25, 0.2849]], "relaxed_in": "r²SCAN", "starting_structure": "a calculated one from the Alexandria database"}, "ground_state": {"method": "r²SCAN", "program": "our DFT code", "energy_above_hull_meV_per_atom": 70, "magnetic_order": "none"}, "notes_on_the_results": {"notes": ["Within 1.5 eV of the Fermi level the density of states, per eV and atom and averaged over about 0.1 eV, is highest (0.72) at −0.90 eV. Within 1.5 eV of the Fermi level it is lowest (0.23) at +1.35 eV."]}, "run_times": {"this_property": ["Our DFT code, r²SCAN single point with density of states (20 atoms, 180 k-points, 768-point k-mesh for the density of states): 64 s on 16 vCPUs (Intel Xeon)."]}}